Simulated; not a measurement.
{"formula": "Cu3ZnW4O16", "space_group": "P1", "property": "Bader charges", "method": {"name": "r²SCAN+U (U = 3 eV on Cu and 3 eV on W), with Bader's analysis of the density", "program": "our DFT code", "known_error": "In our tests on over 100 crystals, our DFT code's and VASP's mean charges of an element differed by 0.01 e in the median, and by about 0.3 e at most, in perchlorates, where our DFT code's match a calculation with all the electrons."}, "notes": ["Sites are numbered by element in the order of the structure's list, and are given only where an element's atoms differ by 0.05 e or more.", "A Bader charge is not an oxidation state: in a salt it's usually smaller, and in an alloy it also counts how the atoms share the space.", "Our own script averages the atoms' charges, and gives any maximum of the density on a bond between two like atoms of a non-metal or metalloid to those atoms.", "The values leave out spin–orbit coupling.", "The remaining notes are on the crystal's structure and ground state.", "In our tests on ten oxides and oxychlorides of divalent Cu, the gap in r²SCAN with a U missed measured ones by 0.4 eV on average, and was from 1.0 too narrow to 0.4 too wide.", "r²SCAN+U can choose the wrong magnetic order, or give one to a crystal that really has none."], "structure": {"cell": {"a": 4.7, "b": 4.884, "c": 11.662, "alpha": 88.5, "beta": 84.22, "gamma": 87.77}, "sites": [["Cu", "1a", 0, 0, 0], ["Cu", "1a", 0.0012, 0.4896, 0.84], ["Cu", "1a", 0.9882, 0.9948, 0.502], ["Zn", "1a", 0.9839, 0.4809, 0.3288], ["W", "1a", 0.4724, 0.4957, 0.5825], ["W", "1a", 0.4941, 0.5072, 0.0833], ["W", "1a", 0.5116, 0.9893, 0.7577], ["W", "1a", 0.5099, -0.0034, 0.2603], ["O", "1a", 0.2332, 0.1484, 0.8614], ["O", "1a", 0.2328, 0.1461, 0.3631], ["O", "1a", 0.2361, 0.6627, 0.4905], ["O", "1a", 0.2553, 0.6747, 0.9939], ["O", "1a", 0.2741, 0.1879, 0.6252], ["O", "1a", 0.2774, 0.6733, 0.7288], ["O", "1a", 0.2881, 0.6852, 0.2281], ["O", "1a", 0.2928, 0.2, 0.1264], ["O", "1a", 0.7086, 0.2973, 0.718], ["O", "1a", 0.7043, 0.8122, 0.6119], ["O", "1a", 0.7213, 0.3093, 0.2219], ["O", "1a", 0.7236, 0.8201, 0.1134], ["O", "1a", 0.7447, 0.828, 0.3507], ["O", "1a", 0.7482, 0.8168, 0.8474], ["O", "1a", 0.7532, 0.3355, 0.4835], ["O", "1a", 0.7693, 0.3431, 0.9816]], "relaxed_in": "r²SCAN+U (U = 3 eV on Cu and 3 eV on W)", "starting_structure": "a calculated one from the Materials Project"}, "values": {"mean_charges_e": {"Cu": 1.34, "Zn": 1.45, "W": 3.17, "O": -1.13}, "charges_of_unlike_sites_e": {"O1": -1.12, "O2": -1.13, "O3": -1.07, "O4": -1.06, "O5": -1.13, "O6": -1.19, "O7": -1.21, "O8": -1.14, "O9": -1.12, "O10": -1.19, "O11": -1.18, "O12": -1.2, "O13": -1.08, "O14": -1.07, "O15": -1.12, "O16": -1.12}, "mean_basin_volumes_Å3": {"Cu": 9.1, "Zn": 8.8, "W": 8.8, "O": 12.2}}, "ground_state": {"method": "r²SCAN+U", "program": "our DFT code", "energy_above_hull_meV_per_atom": 3, "magnetic_order": "antiferromagnetic"}, "run_times": {"this_property": ["Our DFT code, r²SCAN+U single point with Bader charges (48 atoms, 96 k-points, spin-polarised): 3.7 min on 16 vCPUs (AMD EPYC)."]}}